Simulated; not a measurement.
{"formula": "Sc8CoNi2", "space_group": "C2/m", "property": "electric field gradients and quadrupole couplings", "method": {"name": "r²SCAN", "program": "our DFT code", "known_error": "In our tests on 74 crystals, none a known magnet or with a U, 83 quadrupole couplings lay typically 10% from the measured ones, but small ones can be far off, and in four salts with nearly degenerate d orbitals Fe's Mössbauer splittings were mostly 1.6 to 3 times too large."}, "notes": ["The gradients are for atoms at rest. Vzz is the tensor's principal value of largest size. A coupling is the size of eQVzz/h, for the isotope's tabulated quadrupole moment Q (Stone, IAEA, INDC(NDS)-0833, 2021). A site's number counts its element's sites in the structure's order.", "The gradient at Ni is less sure than the known error says. In our repeats of gradients over 0.3 × 10²¹ V/m² that passed our other checks, our DFT code's and VASP's sizes differed by over a quarter at 17 of 48 sites of Ni and 12 of 44 of Ir, against 4% of all others.", "The gradients are those of the magnetic state, whose order, uneven filling of the orbitals or slight distortion can give a site a gradient or an asymmetry that the structure's symmetry forbids. Where it makes a site's atoms differ, the largest is given. An NQR line leaves out the hyperfine field of that order, which would split it.", "The remaining notes are on the crystal's structure and ground state.", "r²SCAN puts the magnetic metals Cr, Fe and Co too low in energy beside many of their compounds, so one that has been made can seem unstable, most of all where that element is among its competing phases.", "r²SCAN can give a metal moments that are too large, or that the real one lacks, and can choose the wrong order."], "caution": "Some of these results are doubtful; see the notes after them.", "structure": {"cell": {"a": 15.629, "b": 4.671, "c": 6.19, "beta": 108.97}, "sites": [["Sc", "4i", 0.0968, 0, 0.4467], ["Sc", "4i", 0.1696, 0, 0.9714], ["Sc", "4i", 0.3036, 0, 0.6923], ["Sc", "4i", 0.4676, 0, 0.2068], ["Co", "2a", 0, 0, 0], ["Ni", "4i", 0.318, 0, 0.304]], "relaxed_in": "r²SCAN", "starting_structure": "a calculated one from the Alexandria database"}, "values": {"sites": {"Sc1": {"Vzz_1e21_V_per_m2": 2.62, "asymmetry": 0.65, "Vzz_axis": "at 83° to its shortest bond (to Co)", "isotope": "45Sc", "quadrupole_coupling_size_MHz": 13.9, "highest_NQR_line_MHz": 2.86}, "Sc2": {"Vzz_1e21_V_per_m2": -1.77, "asymmetry": 0.21, "Vzz_axis": "at 41° to its shortest bond (to Ni)", "isotope": "45Sc", "quadrupole_coupling_size_MHz": 9.42, "highest_NQR_line_MHz": 2.01}, "Sc3": {"Vzz_1e21_V_per_m2": -0.52, "asymmetry": 0.41, "Vzz_axis": "at 29° to its shortest bond (to Ni)", "isotope": "45Sc", "quadrupole_coupling_size_MHz": 2.79, "highest_NQR_line_MHz": 0.587}, "Sc4": {"Vzz_1e21_V_per_m2": 1.91, "asymmetry": 0.77, "Vzz_axis": "at 72° to its shortest bond (to Ni)", "isotope": "45Sc", "quadrupole_coupling_size_MHz": 10.2, "highest_NQR_line_MHz": 2.04}, "Co": {"Vzz_1e21_V_per_m2": -3.08, "asymmetry": 0.61, "isotope": "59Co", "quadrupole_coupling_size_MHz": 31.2, "highest_NQR_line_MHz": 6.43}, "Ni": {"Vzz_1e21_V_per_m2": -2.81, "asymmetry": 0.73, "isotope": "61Ni", "quadrupole_coupling_size_MHz": 11.0, "highest_NQR_line_MHz": 5.98}}}, "ground_state": {"method": "r²SCAN", "program": "our DFT code", "energy_above_hull_meV_per_atom": 3, "magnetic_order": "ferrimagnetic", "kind_of_order_is_decided_in_this_method": false}, "notes_on_the_results": {"notes": ["At Co and Ni, a coarser mesh of k-points may change the gradient by up to a quarter, or by 0.04 × 10²¹ V/m² where it is small.", "The remaining notes are on the crystal's structure and ground state.", "The magnetic order is undecided, since the lowest states are too close to rank with confidence."]}, "run_times": {"this_property": ["Our DFT code, r²SCAN single point with electric field gradients, 4 runs (11 atoms, spin-polarised): from 69 s (432 k-points) to 4.4 min (1,024 k-points) on 16 vCPUs (AMD EPYC), summing to 9.9 min."]}}